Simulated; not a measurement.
{"formula": "Mn2SiO4", "space_group": "Pnma", "property": "sound speeds, the Debye temperature, and rough estimates of the thermal conductivity", "method": {"name": "Christoffel's equation for sound, starting from the crystal as relaxed in AM05", "program": "VASP 6.6.1", "run_in": "AM05", "by_quantity": ["Debye temperature, longitudinal speed of sound, transverse speed of sound: AM05, from the elastic constants"], "in_general": "The elastic constants, from strained cells in the ground state's own method, give the speeds and the Debye temperature. Cahill's model gives the conductivity of a glass, and Slack's formula a rough one for the crystal, with no scattering calculated and the anharmonicity guessed from Poisson's ratio. In our test on 51 measured crystals, with r²SCAN's elastic constants, Slack's was typically off by a factor of 2.6, either way. The ground state's own program gives the stresses. Our own scripts fit the elastic constants to them, and apply the published formulas."}, "structure": {"cell": {"a": 10.504, "b": 6.219, "c": 4.886}, "sites": [["Mn", "4a", 0, 0, 0], ["Mn", "4c", 0.2176, 0.25, 0.4836], ["Si", "4c", 0.4035, 0.25, 0.9256], ["O", "4c", 0.0492, 0.25, 0.7121], ["O", "4c", 0.4057, 0.25, 0.2594], ["O", "8d", 0.1643, 0.538, 0.2837]], "relaxed_in": "AM05", "starting_structure": "a measured one from the Crystallography Open Database"}, "values": {"longitudinal_sound_speed_of_a_polycrystal_in_km/s": 6.47, "shear_sound_speed_of_a_polycrystal_in_km/s": 3.15, "Debye_mean_of_the_sound_speeds_in_km/s": 3.51, "highest_sound_speed_in_any_direction_in_km/s": 7.48, "lowest_sound_speed_in_any_direction_in_km/s": 2.58, "acoustic_impedance_of_a_polycrystal_in_MRayl": 27.2, "Debye_temperature_from_the_elastic_constants_in_K": 464, "least_lattice_thermal_conductivity_at_300_K_by_Cahill's_model_in_W/(m_K)": 1.16, "lattice_thermal_conductivity_at_300_K_by_Slack's_formula_in_W/(m_K)": 1.6}, "notes_on_the_results": {"notes": ["Sound, from the elastic constants by VASP's AM05: in a polycrystal 6.47 km/s lengthwise and 3.15 in shear, from a bulk modulus of 120 GPa, a shear modulus of 41.8 GPa and a density of 4.20 g/cm³. Its acoustic impedance is 27.2 MRayl.", "The three waves' speeds in km/s are 5.97, 3.17 and 2.58 along a; 6.86, 3.05 and 2.58 along b; 7.48, 3.17 and 3.05 along c. Over all directions they range from 2.58 to 7.48.", "Debye temperature: 464 K, from a mean speed of 3.51 km/s, which is over the single crystal's directions and weights the slowest waves most.", "Cahill's model gives 1.16 W/(m K) at 300 K for the conductivity that its lattice would have as a glass, which is roughly the least that it could have.", "Slack's formula gives 1.6 W/(m K) at 300 K, for 28 atoms in the primitive cell and a Grüneisen parameter of 2.08, which is only guessed from Poisson's ratio, 0.34. No scattering of phonons was calculated."]}, "run_times": {"this_calculation": ["The learned potential PET-OMat, finite-difference Hessian to precondition DFT's relaxation, 7 runs (28 atoms): 10 to 11 s each on 4 vCPUs (Intel Xeon), summing to 72 s.", "VASP, AM05 relaxation in a fixed cell for the elastic constants, 7 runs (28 atoms, 60 k-points, spin-polarised): from 6.8 min (2 steps) to 23 min (6 steps) on 32 vCPUs, summing to 1.7 h.", "Together these used 55 vCPU-hours."]}}